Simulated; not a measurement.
{"formula": "Sc5IrIn4", "space_group": "P4/mmm", "property": "magnetic ground state among collinear orders", "method": {"name": "r²SCAN", "program": "dft", "known_error": "On metals with no moment on V to Ni or in an f shell in our tests, it told rightly whether a magnet has a net moment or is an antiferromagnet in 4 of 7, gave moments to 7 of 18 that have no magnetic order, and made weak magnets' moments several times too large. Its competing phases and elements may have used any of our builds. Put on one zero, their energies agreed within 0.13 meV per atom in nine of ten, but about one magnetic run in fifty ended in another state."}, "notes": ["The moments are spins alone, and a site's is that within a sphere whose radius is about 0.4 of its atom's shortest bond.", "A label such as Sc1 counts that element's sites, in the structure's order.", "The values with spin–orbit coupling rest on a further run, with no atom moved and the spins started along c. All the others leave it out.", "The polarisation is averaged over about 0.1 eV.", "r²SCAN can give a metal moments that are too large, or that the real one lacks, and can choose the wrong order."], "caution": "Some of these results are doubtful; see the notes after them.", "structure": {"cell": {"a": 3.174, "c": 21.013}, "sites": [["Sc", "1a", 0, 0, 0], ["Sc", "2g", 0, 0, 0.2096], ["Sc", "2g", 0, 0, 0.4215], ["Ir", "1d", 0.5, 0.5, 0.5], ["In", "2h", 0.5, 0.5, 0.1045], ["In", "2h", 0.5, 0.5, 0.3128]], "relaxed_in": "r²SCAN", "starting_structure": "a calculated one from the Alexandria database"}, "values": {"magnetic_order": "ferrimagnetic", "kind_of_order_is_decided_in_this_method": false, "net_moment_μB_per_formula_unit": 0.49, "magnetisation_T": 0.027, "site_moments_μB": {"Sc1": -0.41, "Sc2": 0.4}, "spin_polarisation_at_fermi_level_percent": 9, "with_spin_orbit": {"sizes_of_spin_moments_μB": {"Sc": {"from": 0.0, "to": 0.42}}, "net_spin_moment_μB_per_formula_unit": 0.49}, "without_it_on_the_same_k_points": {"sizes_of_spin_moments_μB": {"Sc": {"from": 0.0, "to": 0.42}}, "net_spin_moment_μB_per_formula_unit": 0.49}, "list_of_orders": [{"order": "spins opposed in none of the Sc1–Sc1 pairs at 3.17 Å, all of the Sc1–Sc2 pairs at 4.40 Å and all of the Sc2–Sc2 pairs at 12.20 Å", "energy_meV_per_magnetic_atom": -2.9}, {"order": "the ground state's order (spins opposed in none of the Sc1–Sc1 pairs at 3.17 Å, all of the Sc1–Sc2 pairs at 4.40 Å and none of the Sc2–Sc2 pairs at 12.20 Å)", "energy_meV_per_magnetic_atom": -2.6}, {"order": "spins opposed in none of the Sc1–Sc1 pairs at 3.17 Å, none of the Sc1–Sc2 pairs at 4.40 Å and all of the Sc2–Sc2 pairs at 12.20 Å", "energy_meV_per_magnetic_atom": -0.7}, {"order": "parallel spins", "energy_meV_per_magnetic_atom": 0}]}, "ground_state": {"method": "r²SCAN", "program": "dft", "energy_above_hull_meV_per_atom": 4}, "notes_on_the_results": {"notes": ["By their coarse meshes of k-points, the list's energies can be several meV off.", "The magnetic order is undecided, since the lowest states are too close to rank with confidence. One of them has opposed spins and no net moment, and the values are for another. Spins are parallel out to 3.17 Å, and opposed in all of the Sc1–Sc2 pairs at 4.40 Å and in none of the Sc1–Sc1 pairs at 4.49 Å.", "This is the lowest state found from 15 collinear starts. The list's distances and energies, per magnetic atom, are from rougher runs with fewer k-points, on the structure relaxed from parallel spins. With the full k-points, and relaxed only where that promised a gain, this state lies 3.4 meV per magnetic atom below parallel spins. Relaxing this order promised next to no gain, so its structure is the one to which the parallel start relaxed. The order that is lowest in the list ends 0.3 meV per magnetic atom above this one. The list leaves out further states, from +0.2 up. The atoms that count as magnetic here are 3/5 of the Sc."]}}